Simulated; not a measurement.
{"property": "capture of carriers at a defect's level", "host": "zinc-blende GaAs", "formula": "GaAs", "space_group": "F-43m", "defect": "As on a site of Ga next to As on a site of Ga", "symbol": "As_Ga–As_Ga", "level": "(+2/+1)", "series": ["Capture at the levels of As_Ga–As_Ga in zinc-blende GaAs", "Capture at the (+2/+1) level of As_Ga in zinc-blende GaAs, alone and with a neighbouring defect"], "method": "Every value is calculated by DFT, and not measured, in our plane-wave PAW DFT code. Each is under its method's name: the screened hybrid HSE06; DD-r²SCAN, which is r²SCAN with a share of 1/ε∞ = 0.086 of unscreened exact exchange; the middle-range hybrid HISS; or plain r²SCAN, whose gap is too narrow. The cell has 216 sites, on r²SCAN's lattice, with one mean-value k-point and smooth cutoffs centred on 300 eV (HSE06 and HISS) and 360 eV (DD-r²SCAN and r²SCAN). The defect's runs and the band edges take large frozen cores for As. Each charge's start came from a search of many sites, shapes and spins in r²SCAN and HSE06, on an earlier build. HSE06 relaxed those starts. To find two states that a downhill path joins, one charge's structure is then given the other charge and relaxed. Each method relaxed both states at those spins, and followed each along the line through the minima, with closed shells kept unpolarised. Lower electronic states were searched for at both minima's structures, and not at the other points. The points take a looser SCF tolerance than the default, which moved a test's energy by under 0.2 meV. Where the carrier leaves its orbital on the defect, the difference of the two curves is extended as a straight line. Levels have Kumagai and Oba's correction (Phys. Rev. B 89, 195205), and count from that method's own band edges. The ions beyond the cell are added, as a second vibration that a point charge displaces, to the relaxation energies, Huang–Rhys factors, light, barriers and cross-sections. Cross-sections follow Alkauskas, Yan and Van de Walle (Phys. Rev. B 90, 075202), on each method's anharmonic curves. All take HSE06's electron–phonon coupling with the bands within 26 meV of the edge, uncorrected for the cell's charge, and a point charge's Sommerfeld factor at HSE06's harmonic mean mass. That analysis is by our own code. There is no spin–orbit coupling, dispersion term, vibrational entropy or narrowing of the gap by vibrations.", "lab_check": {"result": "This kind missed most of the marks that were set before it was compared with measurements. Only its levels passed. The figures are HSE06's, mostly for Si, Ge and GaN, and no gate oxide or silicon nitride was checked.", "levels": "Passed in HSE06 and DD-r²SCAN, and missed in the other two. 55 of 57 were found, and missed by 0.13 eV on average (10% of the gap), and by up to 0.67. DD-r²SCAN's missed by 0.13, HISS's by 0.18 and r²SCAN's by 0.28. Differences within a host missed by 0.14 eV, which is 90% of their mean size, though those over 0.2 eV had the right sign in 93% of pairs. The only three in oxides (Ga₂O₃ and ZnO) were all about 0.4 eV too shallow (34 to 71% of their depth). HSE06's gaps of GaN and AlN are 8% too narrow, and the other hybrids' 5 to 16% too wide. Oxides' gaps may be further off.", "relaxation_energies": "Missed. 20 were too large by 0.17 eV on average (53% of the measured mean), as an offset and not a factor, and the other hybrids' were larger still. In GaN about 0.07 eV of that comes from how the measured ones are defined. Changes within a host were good to 28%, and those over 0.1 eV had the right sign in 96% of pairs. Ten phonon energies were 37% too low, largely as they leave out the ions beyond the cell.", "light": "Missed. All 16 energies were too low, by 0.45 eV on average (17%; DD-r²SCAN's missed by 12% and HISS's by 11%) and by up to 1.3 in ZnO, though changes over 0.2 eV within a host all had the right sign. Ten widths in GaN were within 11% on average, but their order was unreliable.", "cross_sections": "Missed badly. 30 of 44 got a value. The 16 that release under three times their relaxation energy were off by a median factor of 10, and by up to 10⁵. The other 14 were off by a median factor of about 6,000, and by up to 10¹⁰ or more, nearly all too low, as were all 7 at attractive centres.", "barriers": "Missed. The cross-sections' own had a value for only 11, which missed by 0.02 eV on average, or as much as their size. Of the 16 classical barriers on the curves, 8 were under 0.1 eV, and the rest were 0.12 to 2.3 eV. So a high barrier or a small cross-section here doesn't show that the real capture is slow."}, "known_error": "A random sample, of 69 levels of 25 defects, was repeated in HSE06 in a cell about twice as large, at one k-point. In gaps over 2 eV the levels moved by 0.3% of the gap on average, the relaxation energies by 1.5% of their mean and the barriers by 5% of theirs. In narrower gaps those were 1.3%, 7% and 27%, the last mostly in a few cases. Cross-sections typically moved under twofold, but at worst by over 10⁵ (in Ge). By the later, fuller set of those repeats, about one in nine distances between the minima, and one in seven Huang–Rhys factors, moved by 10% or more. Searching 26 crossings in all coordinates changed their barriers by about 20% of their mean, and lowered 5 by over 0.1 eV. In a small cell, VASP's HSE06 repeated 172 sums of the two relaxation energies to 0.3% of their mean in the wider gaps, and to 0.5% in the narrower. In one more it ended in another electronic state, and was 55% higher. A barrier that rests on an extended curve is rough. Searching 61 defects again, with three times the random moves, found a lower state at 7 of their 183 stable charges (4%).", "definitions": "Q is the mass-weighted distance along the straight line from the higher charge's minimum (x = 0) to the lower's (x = 1). A charge's relaxation energy is its energy at the other's structure above its own minimum. Its phonon energy is from the cell's curvature along Q about that minimum, and its Huang–Rhys factor counts the phonons in its relaxation. A barrier on the curves is the least classical energy at which the two states meet, with the carrier at its band's edge. Tunnelling or a crossing off the line can make a real activation energy far lower, and a repulsive centre's field adds to it. Marcus's is (released − λ)²/4λ, for the mean relaxation energy λ, where the two are within twofold. A capture is inverted if it releases more than the final charge's relaxation energy. Light's energies are vertical ones, between the level and that band's edge. They're given where they lie in the gap and both charges keep the carrier on the defect, and don't show that it glows. A width is at half height, for a Gaussian. It takes one vibration along the line for all those in the cell, and so is narrower than they would give wherever soft and stiff ones both take part. A cross-section is for direct capture by many phonons alone, into one final structure, and is the coefficient over √(3kT/m), with the density-of-states mass. It leaves out capture through excited or hydrogen-like states, other vibrations, Auger capture and light, so a real one can be far larger. The carrier is taken to be in its band, though many oxides trap holes by themselves. A host's atom between the sites, with an empty site beside it, has sometimes just swung aside by about 1 Å, with its bonds whole. A small v is a vacancy.", "notes_with_values_in_HSE06_unless_they_name_another_method": ["Some of these results are doubtful; see the notes after them."], "band_gap_eV": {"HSE06": 1.35, "DD-r²SCAN": 1.35, "HISS": 1.72, "r²SCAN": 0.96}, "level_above_valence_band_eV": {"HSE06": 0.81, "DD-r²SCAN": 0.73, "HISS": 0.99, "r²SCAN": 0.52}, "distance_between_the_minima_u½Å": {"HSE06": 4.76, "DD-r²SCAN": 4.68, "HISS": 4.96, "r²SCAN": 4.39}, "longest_move_of_an_atom_Å": {"HSE06": 0.26, "DD-r²SCAN": 0.26, "HISS": 0.29, "r²SCAN": 0.24}, "part_of_each_relaxation_energy_from_ions_beyond_the_cell_eV": 0.01, "states": [{"charge": 2, "net_spin_μB": 0, "structure_in_HSE06": "One As lies on a 4-fold site of Ga, with 4 As at 2.44 to 2.51 Å. One As lies on a 4-fold site of Ga, with 4 As at 2.44 to 2.51 Å. Those two atoms are 4.55 Å apart.", "relaxation_energy_eV": {"HSE06": 0.3, "DD-r²SCAN": 0.28, "HISS": 0.34, "r²SCAN": 0.23}, "phonon_energy_meV": {"HSE06": 10, "DD-r²SCAN": 10, "HISS": 11, "r²SCAN": 10}, "Huang_Rhys_factor": {"HSE06": 28.0, "DD-r²SCAN": 26.0, "HISS": 30.0, "r²SCAN": 21.0}}, {"charge": 1, "net_spin_μB": 1, "structure_in_HSE06": "One As lies on a 4-fold site of Ga, with 4 As at 2.49 to 2.66 Å. One As lies 0.37 Å from a 4-fold site of Ga, with 4 As at 2.44 to 2.60 Å. Those two atoms are 4.54 Å apart.", "relaxation_energy_eV": {"HSE06": 0.22, "DD-r²SCAN": 0.21, "HISS": 0.27, "r²SCAN": 0.17}, "phonon_energy_meV": {"HSE06": 10, "DD-r²SCAN": 10, "HISS": 11, "r²SCAN": 9}, "Huang_Rhys_factor": {"HSE06": 20.0, "DD-r²SCAN": 20.0, "HISS": 24.0, "r²SCAN": 18.0}}], "electron_capture": {"reaction": "As_Ga–As_Ga(+2) + e⁻ → As_Ga–As_Ga(+1)", "centre": "attractive", "energy_released_eV": {"HSE06": 0.54, "DD-r²SCAN": 0.62, "HISS": 0.72, "r²SCAN": 0.44}, "barrier_rests_on_an_extended_curve_in": "HSE06, DD-r²SCAN and HISS", "barrier_on_the_curves_eV": {"HSE06": "0.1 to 0.4, by where the extension begins", "DD-r²SCAN": "0.3 to 0.5, by where the extension begins", "HISS": "0.1 to 0.7, by where the extension begins", "r²SCAN": "not found, as the level stops moving"}, "Marcus's_barrier_eV": {"HSE06": 0.08, "DD-r²SCAN": 0.14, "HISS": 0.14, "r²SCAN": 0.07}, "emitted_light_eV": {"HSE06": 0.32, "DD-r²SCAN": 0.41, "HISS": 0.45, "r²SCAN": 0.27}, "its_width_at_0_K_eV": {"DD-r²SCAN": 0.09, "r²SCAN": 0.09}, "absorbed_light_that_frees_the_carrier_eV": {"HSE06": 0.83, "DD-r²SCAN": 0.9, "HISS": 1.07, "r²SCAN": 0.67}, "no_cross_section": "The curves give none."}, "hole_capture": {"reaction": "As_Ga–As_Ga(+1) + h⁺ → As_Ga–As_Ga(+2)", "centre": "repulsive", "energy_released_eV": {"HSE06": 0.81, "DD-r²SCAN": 0.73, "HISS": 0.99, "r²SCAN": 0.52}, "barrier_rests_on_an_extended_curve_in": "HSE06, DD-r²SCAN and HISS", "barrier_on_the_curves_eV": {"HSE06": 0.27, "DD-r²SCAN": 0.21, "HISS": 0.43, "r²SCAN": 0.1}, "Marcus's_barrier_eV": {"HSE06": 0.3, "DD-r²SCAN": 0.24, "HISS": 0.38, "r²SCAN": 0.12}, "emitted_light_eV": {"HSE06": 0.52, "DD-r²SCAN": 0.45, "HISS": 0.65, "r²SCAN": 0.29}, "its_width_at_0_K_eV": {"HSE06": 0.14, "DD-r²SCAN": 0.13, "HISS": 0.15, "r²SCAN": 0.12}, "absorbed_light_that_frees_the_carrier_eV": {"HSE06": 1.03, "DD-r²SCAN": 0.94, "HISS": 1.27, "r²SCAN": 0.69}, "doubts_on_the_cross_section": "With the coupling at As_Ga–As_Ga(+2) instead, HSE06 gives 1.4e-19 cm², though that coupling may be another orbital's.", "direct_multiphonon_cross_section_at_300_K_cm²": {"HSE06": 1.4e-21, "DD-r²SCAN": 7.5e-21, "HISS": 1.1e-23, "r²SCAN": 2.7e-19}, "its_range_among_the_hybrids_in_decades": 2.8, "in_HSE06": {"coupling_eV_per_u½Å": 0.0009, "coupling_taken_at": "As_Ga–As_Ga(+1)", "Sommerfeld_factor_at_300_K": 0.13, "coefficient_at_300_K_cm³_per_s": 2.1e-14, "cross_section_cm²": {"150 K": 2.1e-24, "450 K": 2.5e-20}, "its_activation_energy_near_300_K_eV": 0.21}}, "agreement_between_methods": {"the_level_lies": {"in the gap's upper half": "HSE06, DD-r²SCAN, HISS and r²SCAN"}, "the_electron's_capture_is": {"inverted": "HSE06, DD-r²SCAN, HISS and r²SCAN"}, "the_hole's_capture_is": {"inverted": "HSE06, DD-r²SCAN, HISS and r²SCAN"}, "range_of_λ_among_the_hybrids_as_percent_of_its_mean": 23}, "atoms_in_HSE06": {"orbital_that_takes_the_carrier": "By Löwdin's projections at x = 0.5 and one k-point, which can make like atoms differ, it has 16% on As2 (mostly s), 16% on As6 (mostly p), 11% on As8 (mostly p), 11% on As3 (mostly p) and 6% on As9 (mostly p), and 9% on the half of the atoms that is furthest from the defect.", "bonds_and_near_distances_that_change_most_Å_from_+2_to_+1": ["As9–As1 2.508 → 2.660", "As6–As2 2.481 → 2.596", "As9–As2 2.508 → 2.436", "As8–As2 2.484 → 2.535", "Ga2–As6 2.505 → 2.454", "Ga1–As6 2.501 → 2.453"], "columns": "atom | place at x = 0, in Å from the defect's middle | move to x = 1, in Å | moments at x = 0 and 1, in μB | Bader charges likewise", "nearest_atoms": ["As1 | -1.61 0.00 1.61 | 0.10 -0.01 -0.06 | 0.00 0.01 | 0.08 0.17", "As2 | 1.61 0.00 -1.61 | 0.07 0.09 -0.08 | 0.00 0.11 | 0.08 0.12", "As3 | 3.05 -1.33 -3.06 | -0.04 -0.14 -0.01 | 0.00 0.14 | -0.58 -0.62", "As4 | -3.06 -1.33 3.05 | 0.02 0.04 -0.02 | 0.00 0.01 | -0.58 -0.65", "As5 | -0.09 1.50 2.87 | 0.01 0.04 0.01 | 0.00 0.01 | -0.55 -0.59", "As6 | 2.87 1.50 -0.09 | 0.03 0.07 0.15 | 0.00 0.21 | -0.55 -0.62", "As7 | -2.87 1.50 0.08 | 0.01 0.01 0.00 | 0.00 0.01 | -0.55 -0.59", "As8 | 0.08 1.50 -2.87 | -0.11 0.02 -0.03 | 0.00 0.13 | -0.55 -0.60", "As9 | -0.01 -1.06 -0.01 | 0.17 -0.06 -0.20 | 0.00 0.04 | -0.36 -0.43", "Ga1 | 4.26 0.06 1.41 | 0.02 0.04 0.04 | 0.00 0.02 | 0.81 0.81", "Ga2 | 1.34 2.87 1.34 | 0.02 0.06 0.07 | 0.00 0.03 | 0.81 0.81"]}, "curves_in_HSE06": {"columns": "x | Q in u½Å | the cell's energy in eV above its own minimum, of As_Ga–As_Ga(+2) | of As_Ga–As_Ga(+1). Brackets mark a point that the curve leaves out, as one charge's electrons are changing their state there or before it, and a dash one that wasn't obtained.", "points": ["-2.58 | -12.27 | 2.632 | –", "-1.98 | -9.42 | 1.434 | –", "-1.37 | -6.52 | 0.632 | (0.838)", "-0.70 | -3.32 | 0.151 | (0.392)", "0.00 | 0.00 | 0.000 | (0.202)", "0.25 | 1.19 | 0.018 | 0.132", "0.50 | 2.38 | 0.072 | 0.064", "0.75 | 3.57 | 0.160 | 0.017", "1.00 | 4.76 | 0.283 | 0.000", "1.73 | 8.23 | 0.846 | 0.164", "2.38 | 11.33 | (1.568) | 0.609", "3.08 | 14.64 | – | 1.364", "3.99 | 18.97 | – | 2.551"]}, "host_crystal": {"primitive_cell_Å": ["2.8340 -2.8341 0.0000", "-2.8340 0.0000 -2.8340", "2.8340 2.8341 0.0000"], "supercell_matrix": [[3, 6, 3], [3, 0, 3], [3, 0, -3]], "nearest_image_Å": 17, "means_over_directions_in_r²SCAN": {"optical_permittivity": 11.67, "static_permittivity": 13.6, "mean_longitudinal_optical_phonon_meV": 36}, "masses_of_one_band_and_valley_in_HSE06": {"electron": {"density_of_states": 0.061, "harmonic_mean": 0.061}, "hole": {"density_of_states": 0.58, "harmonic_mean": 0.13}}}, "notes_on_the_results": {"notes_with_values_in_HSE06_unless_they_name_another_method": ["This As_Ga–As_Ga(+1) lies 0.02 eV above the lowest that was found at that charge, though at one k-point that may only reflect how it's turned. The level between the two charges' lowest states is at 0.79 eV from the valence band's edge.", "As_Ga–As_Ga(+1) is never the lowest charge (a negative U), by at least 0.05 eV: +2 and 0 are equal at 0.74 eV from the valence band's edge.", "When the lowest As_Ga–As_Ga(+1) was given a hole, it relaxed to a state 0.20 eV above the lowest As_Ga–As_Ga(+2).", "In HSE06 and HISS the range of the electron's barrier includes an extension from a point at which two orbitals seem to mix, which tends to be too high.", "In HSE06 the curves leave out one or more points at or between the minima, from where the energy or slope breaks from their trend, so barriers beyond that are less sure.", "In HISS the carrier changes its orbital on the defect between the minima. The curves keep to one orbital, so barriers beyond that change are less sure.", "In r²SCAN the level stops moving along the line before it reaches the conduction band. An excited state, which an extended curve may follow, or other motions could still take it there, so this doesn't show that electrons are captured slowly.", "In r²SCAN the carrier moves to other atoms on the way to the conduction band, and the curves follow it. Its first orbital might still reach the band.", "In this host bonds that should be equal can come out slightly unequal. "]}, "run_times": ["HSE06 relaxation and search for lower electronic states in our DFT code, 4 runs (216 atoms): 24 to 53 s each on one H100.", "HSE06 in our DFT code: both charges' relaxations, the points of both curves, and the searches for lower electronic states (216 atoms): 225 s on one H100.", "HSE06 relaxation of the perfect supercell, and band edges in the primitive cell, in our DFT code (216 atoms): 13 s on one H200.", "HSE06 electron–phonon couplings with the band edges in our DFT code (216 atoms): 174 s on one H100.", "DD-r²SCAN in our DFT code: both charges' relaxations, the points of both curves, and the searches for lower electronic states (216 atoms): 365 s on one H100.", "DD-r²SCAN relaxation of the perfect supercell, and band edges in the primitive cell, in our DFT code (216 atoms): 17 s on one H100.", "HISS in our DFT code: both charges' relaxations, the points of both curves, and the searches for lower electronic states (216 atoms): 281 s on one H100.", "HISS relaxation of the perfect supercell, and band edges in the primitive cell, in our DFT code (216 atoms): 24 s on one H100.", "r²SCAN in our DFT code: both charges' relaxations, the points of both curves, and the searches for lower electronic states (216 atoms): 1,955 s on 32 vCPUs (AMD EPYC 9755).", "r²SCAN relaxation of the perfect supercell, and band edges in the primitive cell, in our DFT code (216 atoms): 34 s on 32 vCPUs (AMD EPYC)."]}